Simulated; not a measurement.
{"formula": "Hf3MoAl8", "space_group": "R3m", "property": "Bader charges", "method": {"name": "r²SCAN, with Bader's analysis of the density", "program": "our DFT code", "known_error": "In our tests on over 100 crystals, our DFT code's and VASP's mean charges of an element differed by 0.01 e in the median, and by about 0.3 e at most, in perchlorates, where our DFT code's match a calculation with all the electrons."}, "notes": ["Sites are numbered by element in the order of the structure's list, and are given only where an element's atoms differ by 0.05 e or more.", "A Bader charge is not an oxidation state: in a salt it's usually smaller, and in an alloy it also counts how the atoms share the space.", "Our own script averages the atoms' charges, and gives any maximum of the density on a bond between two like atoms of a non-metal or metalloid to those atoms.", "Electrons between the atoms, as in an electride, count as an atom's unless the density has a maximum there.", "The values leave out spin–orbit coupling."], "structure": {"cell": {"a": 5.185, "c": 25.449}, "sites": [["Hf", "3a", 0, 0, 0], ["Hf", "3a", 0, 0, 0.1271], ["Hf", "3a", 0, 0, 0.5046], ["Mo", "3a", 0, 0, 0.626], ["Al", "3a", 0, 0, 0.3143], ["Al", "3a", 0, 0, 0.8149], ["Al", "9b", 0.1662, 0.8338, 0.3969], ["Al", "9b", 0.166, 0.834, 0.8983]], "relaxed_in": "r²SCAN", "starting_structure": "a calculated one from the Alexandria database"}, "values": {"mean_charges_e": {"Hf": 0.97, "Mo": -0.52, "Al": -0.3}, "charges_of_unlike_sites_e": {"Hf1": 1.13, "Hf2": 0.88, "Hf3": 0.92, "Al1": -0.62, "Al2": -0.14, "Al3": -0.27, "Al4": -0.28}, "mean_basin_volumes_Å3": {"Hf": 16.7, "Mo": 21.7, "Al": 15.7}}, "ground_state": {"method": "r²SCAN", "program": "our DFT code", "energy_above_hull_meV_per_atom": 88, "magnetic_order": "none"}, "run_times": {"this_property": ["Our DFT code, r²SCAN single point with Bader charges (12 atoms, 500 k-points): 78 s on 4 vCPUs (Intel Xeon)."]}}